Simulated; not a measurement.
{"property": "adsorption energy", "adsorbate": "CO2", "adsorbate_name": "carbon dioxide", "adsorbate_formula": "CO2", "surface": "bare amorphous InGaZnO₄", "series": ["Adsorption of oxidants on bare amorphous InGaZnO₄, changing the oxidant"], "definition": "The energy of the slab with one adsorbate, less those of the relaxed clean slab and the free adsorbate, so that a negative one means binding. It has no zero-point, thermal or spin–orbit term.", "method": "Plane-wave PAW DFT, with a dipole correction and Gaussian smearing of 0.01 eV, extrapolated to none. r²SCAN+rVV10 relaxed the slabs at a cutoff of 570 eV with the Γ point. rev-vdW-DF2, RPBE-D3, HSE06-D3 and ωB97M-V are self-consistent single points on those structures, at 510 eV (570 for ωB97M-V). D3 is the dftd3 library's, with zero damping for RPBE and Becke–Johnson damping for HSE06. The free adsorbate is in a box, at Γ. The DFT code's cutoffs are the middle of a smooth edge, and its single points have its search for lower electronic states. The slab's runs have no spin, and that with the adsorbate was tested for a magnetic state.", "slab": "The slab was cut from a glass that the learned potential PET-MAD-S 1.6 quenched from the melt, and that r²SCAN+rVV10 relaxed to zero stress. Its lower part is held, and carries three split water molecules. That potential placed the water, and annealed the slab, and r²SCAN+rVV10 then chose among several forms. Its cell has 51 O, 12 Zn, 12 In, 12 Ga and 6 H, and one adsorbate on one side, which is 0.86 per nm².", "search": "The learned potential PET-MAD with D3 proposed poses from 80 starts and 24 further moves. DFT took a few steps in 5 trials, and went on to relax 3. The search was for the whole molecule, and didn't look for its reactions, whose products may lie much lower. Starts were put in contact, so a barrier may lie between the gas and a structure here.", "known_errors": "Against 25 measured energies of small molecules on bare MgO, TiO₂ and ZnO, r²SCAN+rVV10 passed our check. It missed them by 0.12 eV on average (20% of their mean), always binding too strongly, and changes between like cases by 0.08 eV (23%). The other methods' errors in the energies were 9% in rev-vdW-DF2, 17% in RPBE-D3, 24% in HSE06-D3 and 19% in ωB97M-V. None of those faces was a glass, so this case counts as unchecked. In 76 adsorptions of molecules on silicon and, less often, its oxide and nitride, mostly weak ones, the mean differences from our values corrected to CCSD(T) were 8% (0.05 eV) for r²SCAN+rVV10, 10% for rev-vdW-DF2, 12% for ωB97M-V, 15% for RPBE-D3 and 17% for HSE06-D3. In 70 random cases, two searches that were at least as thorough as this one differed by over 0.05 eV in five (by up to 1.2 eV, or about 50%), and in a sixth only one of them found a minimum with the molecule whole. So a lower structure is missed in a few per cent or more. In 25 cases, 1.3 to 2 times the area moved the energy by 0.02 eV on average (1%), and 0.19 at most. In 27 cases on nine crystalline faces, a slab half as thick again moved it by 0.01 eV on average (1%) and 0.08 at most, but on rutile TiO₂(110) the thickness moved it by up to 0.3 eV (12%). ", "notes": ["This is one patch of 1.2 nm² of one glass, whose sites differ from each other and from other patches'."], "adsorption_energy_eV": {"r²SCAN+rVV10": -1.34, "rev-vdW-DF2": -0.89, "RPBE-D3": -0.5, "HSE06-D3": -1.34, "ωB97M-V": -1.38}, "agreement": "The 5 functionals agree on the sign. They span 0.88 eV, or 66% of r²SCAN+rVV10's value.", "in_r²SCAN+rVV10": {"geometry": {"about": "A bond here is a distance within 0.4 Å of the sum of two covalent radii, or 0.3 Å with H.", "binding": "Its C is bonded to 1 O of the surface; 1 of its O is bonded to 1 Ga of the surface; 1 of its O is bonded to 1 Zn of the surface. Within the slab 1 Ga–O bond opened.", "bonds_to_the_surface": {"adsorbate C (which had bonds to 2 O) to surface O (which had bonds to 2 Ga)": {"ang": [1.3], "bond_index_ICOBI": [1.2]}, "adsorbate O (which had bonds to 1 C) to surface Ga (which had bonds to 4 O)": {"ang": [1.85], "bond_index_ICOBI": [0.58]}, "adsorbate O (which had bonds to 1 C) to surface Zn (which had bonds to 3 O)": {"ang": [2.0], "bond_index_ICOBI": [0.21]}}, "height_of_its_lowest_O_over_the_outermost_O_ang": -0.21, "its_most_changed_bonds_free_and_adsorbed_ang": {"C–O": [[1.16, 1.311], [1.16, 1.263]]}, "angles_free_and_adsorbed_deg": {"at its bonded C": [[180.0], [121.9]]}, "largest_move_in_the_slab_but_for_H_ang": {"O": 1.23}, "shortest_distance_to_its_periodic_images_ang": 8.63}, "parts_of_the_energy_eV": {"straining_the_slab": 3.8, "straining_the_adsorbate": 3.4, "joining_the_two_in_those_shapes": -8.54}, "rVV10's_term_within_the_whole_eV": -0.18, "bader_charges_e": {"net_on_the_adsorbate's_atoms": -0.17, "at_its_closest_bonds_before_and_after": {"adsorbate C (which had bonds to 2 O)": [2.34, 2.32], "surface O (which had bonds to 2 Ga)": [-1.22, -1.24], "surface Ga (which had bonds to 4 O)": [1.89, 1.94], "adsorbate O (which had bonds to 1 C)": [-1.17, -1.23]}}, "dipole_of_the_free_adsorbate_debye": 0.0, "shift_of_the_vacuum_level_on_adsorption_eV": 0.19, "vibrations": {"about": "Harmonic and unscaled. The slab is fixed but for atoms bonded to the adsorbate (unless 6.5 or more times as heavy as their partner), so some modes are partly the slab's. The zero-point change is with all of it fixed. The adsorbed list has only modes with over 12% of their kinetic energy on the adsorbate. Modes against the surface are rough, and those under 100 cm⁻¹ aren't listed.", "free_per_cm": [2416, 1361, 668, 668], "adsorbed_per_cm": [1492, 1338, 1055, 893, 681, 662, 537, 463, 330, 227, 210, 159, 120, 112], "change_of_zero_point_energy_on_adsorption_eV": 0.08}, "other_relaxed_structures": [{"binding": "1 of its O is bonded to 1 Ga of the surface; its C is bonded to 1 O of the surface. Within the slab 1 Ga–O bond opened.", "closest_bonds": ["adsorbate O (which had bonds to 1 C) to surface Ga (which had bonds to 4 O), 1.79 Å", "adsorbate C (which had bonds to 2 O) to surface O (which had bonds to 2 Ga), 1.34 Å"], "energy_from_the_same_zero_eV": -0.78}], "structure": {"about": "In Å, from the slab's nearest atom, with z along the outward normal.", "cell_ang": [[10.829, 0.0, 0.0], [0.318, 10.751, 0.0], [0.0, 0.0, 28.0]], "adsorbate": ["O 0.84 2.04 -0.37", "C -0.15 1.26 -0.29", "O -1.37 1.66 -0.56"], "nearest_atoms_of_the_slab": ["O 0.00 0.00 0.00", "Ga -1.42 1.64 -2.42", "Zn 1.10 3.29 -1.91", "Ga 0.46 -0.86 -1.59", "O -0.28 0.20 -2.85", "O -0.58 3.15 -2.91", "O 2.42 2.03 -2.88", "O -2.59 0.97 -3.63", "Zn 3.43 0.54 -1.94", "O 2.32 -0.82 -1.51", "O 1.49 5.12 -2.29"]}}, "orbital_levels_from_the_vacuum_eV": {"about": "A thin slab's edges differ from a thick crystal's, and may be those of either face. An empty level within 1.2 eV of the vacuum is left out.", "r²SCAN+rVV10": {"clean_slab_over_the_whole_zone": {"highest_filled": -7.22, "lowest_empty": -5.28}, "free_adsorbate": {"highest_filled": -9.39}, "with_the_adsorbate_on_the_mesh": {"highest_filled": -7.37, "lowest_empty": -5.44, "shares_of_those_on_the_adsorbate": [0.01, 0.01]}}, "HSE06": {"clean_slab_over_the_whole_zone": {"highest_filled": -8.01, "lowest_empty": -4.99}, "free_adsorbate": {"highest_filled": -10.29}, "with_the_adsorbate_on_the_mesh": {"highest_filled": -8.16, "lowest_empty": -5.14, "shares_of_those_on_the_adsorbate": [0.0, 0.01]}}}, "runs_below": "They are those on the slab with its adsorbate, and any that ran out of memory. The references' had like inputs, and are left out with their warnings. The first steps were stopped after six on purpose, which the DFT code can call a failure.", "run_times": ["search for poses with the learned potential PET-MAD-S 1.6.0 and D3 (96 atoms): 720 s on 16 vCPUs (AMD EPYC).", "r²SCAN+rVV10 first steps from several poses in the DFT code, 2 runs (96 atoms): 61 to 425 s each on 8 vCPUs (AMD EPYC).", "r²SCAN+rVV10 relaxation (96 atoms): 83 s on 8 vCPUs (Intel Xeon).", "r²SCAN+rVV10 forces at displaced structures, for vibrations, in the DFT code (96 atoms): 1,438 s on 8 vCPUs (Intel Xeon).", "r²SCAN+rVV10 single point, 3 runs (96 atoms): 161 to 338 s each on 8 vCPUs (AMD EPYC, Intel Xeon).", "rev-vdW-DF2 and RPBE single points (96 atoms): 69 s on 8 vCPUs (AMD EPYC).", "HSE06 single point (96 atoms): 358 s on 8 vCPUs (Intel Xeon).", "ωB97M-V single point (96 atoms): 621 s on 8 vCPUs (AMD EPYC)."]}